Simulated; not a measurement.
{"formula": "Ag2InGaO4", "space_group": "P-3m1", "property": "point defect", "of": {"defect": "Ga on In's site"}, "method": {"name": "r²SCAN supercell at one k-point, searched from several starting structures in PBEsol, corrected for its size, and set against HSE06's band edges", "program": "VASP 6.6.1, with our DFT code for the band edges and the permittivity, and pydefect 0.10.1 for the correction", "known_error": "This sort of defect wasn't checked systematically, but donors' levels deeper than 0.1 eV were 0.4 eV from measured ones on average, and anion vacancies' 0.6 eV; formation energies were 0.5 eV off for Schottky and Frenkel pairs, nearly all in halides, and a like calculation of neutral oxygen vacancies was 0.8 eV off."}, "notes": ["Charges from +2 to −2 were calculated, in a supercell of 96 atoms whose images lie 10.8 Å apart. There, at one mean-value k-point, away from Γ, VASP relaxed 14 defect structures with PBEsol, and then, with r²SCAN, the best at each charge that the defect held. A relaxation stops, often at its first step in the second functional, once it is predicted to gain under 4 meV more in the first or 8 meV in the second, and that gain is counted. One that runs out of steps may have up to 50 meV left. The size correction (after Kumagai and Oba) uses a static permittivity of 7.8 to 11.2 by axis.", "An electron that might trap itself beside it wasn't sought. Only the nearest neighbours are listed, so longer bonds may be left out.", "The remaining notes are on the crystal's structure and ground state.", "r²SCAN puts Cu's and Ag's filled d levels too high, so such a compound's gap is typically 0.8 to 1.5 eV too narrow, and can close."], "caution": "Some of these results are doubtful; see the notes after them.", "values": {"host_band_gap_eV": 1.75, "stable_charges": [0], "transition_levels": [], "formation_energy_with_fermi_level_at_valence_band_top_eV": {"0": -0.41}, "formation_energy_with_fermi_level_in_mid_gap_eV": -0.41, "growth_for_these_energies": {"chemical_potentials_from_elements_at_0_K_eV": {"Ga": -4.31, "In": -3.59}, "in_equilibrium_with": ["the phases into which the crystal would decompose, in its place", "elemental Ag", "solid AgGaO₂ from the Materials Project", "solid AgInO₂ from the Materials Project", "solid In₂O₃ from the Materials Project"]}}, "structure": {"cell": {"a": 3.129, "c": 12.581}, "sites": [["Ag", "2d", "1/3", "2/3", 0.2575], ["In", "1a", 0, 0, 0], ["Ga", "1b", 0, 0, 0.5], ["O", "2d", "1/3", "2/3", 0.0915], ["O", "2d", "1/3", "2/3", 0.4242]], "relaxed_in": "r²SCAN", "starting_structure": "a calculated one from the Open Quantum Materials Database"}, "ground_state": {"method": "r²SCAN", "program": "our DFT code", "energy_above_hull_meV_per_atom": 49, "magnetic_order": "none"}, "notes_on_the_results": {"notes": ["Its formation energy is below zero at every Fermi level, so either the crystal takes up this defect in bulk, or a competing phase that would limit it isn't listed.", "Aligned by the mean electrostatic potential, HSE06's valence-band top lies 0.67 eV below r²SCAN's, and its conduction-band bottom 0.24 eV above r²SCAN's, whose gap is 0.84 eV with the supercell's settings. Unless it is said below, a deep level stays put while those edges move, so its depth changes by that edge's shift.", "The defect is neutral at every Fermi level, with no level in the gap.", "At a charge of 0, it has 6 O at 2.00 Å, where In had 6 O at 2.14 Å.", "By these energies the crystal can't form from O₂ at 1000 K and 1 bar (−1.10 eV for O), so, of the growths that its competing phases allow, the one that needs the least of that gas is taken, whether or not it is the best. These energies put the crystal 49 meV per atom above its competing phases of other formulas, so it is taken as level with them, which narrows the chemical potentials' range or fixes them."]}, "run_times": {"this_property": ["Our DFT code, r²SCAN single point (8 atoms, 144 k-points): 5 s on 4 vCPUs (Intel Xeon 6975P-C).", "Our DFT code, HSE06 single point with band energies (8 atoms, 225 k-points, bands at 2 k-points): 49 s on 16 vCPUs (AMD EPYC).", "Our DFT code, r²SCAN single point with band energies (8 atoms, 225 k-points, bands at 4 k-points): 5 s on 4 vCPUs (Intel Xeon).", "Our DFT code, r²SCAN DFPT Γ-point phonons, permittivity and Born charges with their ground state (8 atoms, 225 k-points, further k-points of its own for the field's response): 2.6 min on 4 vCPUs (Intel Xeon Platinum 8488C).", "pydefect, finite-size charge corrections, 11 runs: 2 to 3 s each on 4 vCPUs (AMD EPYC), summing to 30 s.", "Its runs, timed or not, include those on the perfect crystal, and any on an element, but not those behind its hull of competing phases."]}}